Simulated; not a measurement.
{"subject": "Segregation of Ti in place of Si to the coincidence interface of C54 TiSi2(001) with Si-terminated 3C-SiC(111)", "series": ["Guests in place of Si at the coincidence interface of C54 TiSi2(001) with Si-terminated 3C-SiC(111), in which the guest changes", "Ti in place of Si at the interfaces of TiSi2 (C54), in which the other material or the faces that meet changes"], "method": "Plane-wave PAW r²SCAN, at a cutoff of 390 eV, with no spin–orbit coupling, zero-point energy or entropy. The periodic cell has 119 sites and one guest for every 0.59 nm² of the interface, 8.2 Å from its images. Its size is fixed, and its second interface, whose atoms are held, is 14.9 Å away across the TiSi2. The learned potential PET-MAD proposed forms at the interface from 62 starts. r²SCAN relaxed 6 of those forms, mostly the likeliest to be lowest. The perfect crystal, in a cell of 96 sites, was searched likewise. A guest beside a vacancy wasn't tried, and a large one may lie lower there. Nor was it tried on the sites of the SiC or inside that, where it may lie lower. Relaxations ran to 0.015 eV/Å, looser than the program's default, on 6 k-points with a Gaussian smearing of 0.25 eV. Each energy is a single point on 39 k-points, at a smearing of 0.15 eV, with a search for lower electronic states, extrapolated to no smearing. In those the program solves a few k-points and interpolates to the rest, which isn't its default, and the search's trials take a coarser mesh. The other cells' meshes are about as dense. The other methods are such single points on r²SCAN's lowest structures, scaled to their own volume of TiSi2: PBEsol (390 eV, lengths × 0.996) and RPBE (390 eV, lengths × 1.0114). Neighbours are an element's atoms up to 1.25 times as far as its nearest. A segregation energy is a form's energy less that of the guest's lowest form in the perfect crystal, so a negative one means that the interface binds it. Whether the guest would dissolve or precipitate isn't tested.", "known_errors": "In our tests on 6 cases at interfaces, twice the area moved the lowest segregation energy by 0.04 eV on average (8% of the mean size, and at most 0.11 eV), and the change in the work of separation by 0.07 eV on average (8% of the mean size, and at most 0.18 eV). Harder searches on other potentials found a form over 0.05 eV lower, in the bulk or at the interface, in none of 20 random cases, and on the faces in 4 of 20. None of those tests had a compound wire or SiO2. ", "lab_check": "Too few measurements could be compared to pass or fail our segregation energies at interfaces. Against the only one, a loosely measured enthalpy at Al's interface with Al₂O₃, r²SCAN bound the guest too weakly, by 57% of the measured size.", "clean_interface": {"method": "r²SCAN", "surface_cells_of_wire_and_partner": [3, 7], "angle_between_their_shortest_lattice_vectors_deg": 10.7, "wire_strain_percent": 0, "partner_principal_strains_percent": [1.6, 1.0], "wire_thickness_A": 14.9, "partner_thickness_A": 10.3, "wire_atoms_in_a_full_layer": 9, "wire_atoms_added_at_the_interface": 0, "wires_outer_layers": [{"atoms": 9, "spacing_from_the_partners_first_layer_A": 2.26}], "pairs_across_the_interface": {"Si-C": {"shortest_A": 3.11}, "Si-Si": {"shortest_A": 2.36, "within_2.66_A": {"pairs_per_nm2": 10.2, "mean_A": 2.51}}, "Ti-C": {"shortest_A": 2.49, "within_2.83_A": {"pairs_per_nm2": 3.4, "mean_A": 2.57}}, "Ti-Si": {"shortest_A": 2.61, "within_3.25_A": {"pairs_per_nm2": 15.3, "mean_A": 2.81}}}, "work_of_separation_J_m2": 2.83, "parted_face": "The faces keep the interface's own arrangement or number of atoms, so they aren't both perfect.", "work_of_adhesion_against_a_perfect_face_J_m2": 2.8, "work_of_parting_one_layer_within_the_wire_J_m2": 2.85, "found_by": "learned potentials' searches over translations and the number of the wire's formula units, with the lowest forms relaxed in r²SCAN. The orientation and termination were chosen, and the interface was kept sharp.", "antisites": "The clean interface already has Ti on a site of the crystal's Si (0.8 Å from the plane) and Si on a site of the crystal's Ti (1.4 Å from the plane). Sites here are named by their atoms in the clean cell. So a guest or vacancy in such an atom's place is really on the other sublattice, and its binding includes that antisite's removal, while the other element in its place restores the crystal's order."}, "in_the_perfect_crystal": [{"form": "in place of Si", "r²SCAN": {"site_without_the_guest": {"neighbours": "5 Si at a mean 2.66 Å and 5 Ti at a mean 2.67 Å", "Voronoi_volume_A3": 13.9}, "guest_to_neighbours_A": {"Si": [2.6, 2.61, 2.71, 2.71, 2.74, 3.05, 3.05, 3.19, 3.19], "Ti": [2.62, 2.62, 2.77, 2.82, 2.83]}, "guest_Voronoi_volume_A3": 14.4, "largest_move_of_the_host_A": 0.1, "guest_Bader_charge_e": 1.01, "guest_Hirshfeld_moment_muB": 0.0}, "PBEsol": {"guest_Hirshfeld_moment_muB": 0.0}, "RPBE": {"guest_Hirshfeld_moment_muB": 0.0}}], "at_the_interface": [{"form": "in place of Si, 1.4 Å from the plane (the roomiest site)", "such_places_per_nm2": 1.7, "r²SCAN": {"site_without_the_guest": {"neighbours": "6 Si at a mean 2.65 Å, 2 Ti at a mean 2.67 Å and 3 C at a mean 3.68 Å", "Voronoi_volume_A3": 15.4}, "guest_off_that_site_A": 0.31, "guest_to_neighbours_A": {"Si": [2.51, 2.58, 2.58, 2.61, 2.73, 2.8, 2.9, 3.02, 3.09], "Ti": [2.84, 2.95, 3.43], "C": [3.05, 3.74]}, "guest_Voronoi_volume_A3": 15.4, "largest_move_of_the_host_A": 0.44, "guest_Bader_charge_e": 1.21, "guest_Hirshfeld_moment_muB": 0.0, "segregation_energy_eV": -2.12}, "PBEsol": {"guest_Hirshfeld_moment_muB": 0.0}, "RPBE": {"guest_Hirshfeld_moment_muB": 0.0}}, {"form": "in place of Si, 1.1 Å from the plane", "such_places_per_nm2": 1.7, "r²SCAN": {"site_without_the_guest": {"neighbours": "3 Ti at a mean 2.61 Å, 7 Si at a mean 2.77 Å and 3 C at a mean 3.50 Å", "Voronoi_volume_A3": 14.8}, "guest_off_that_site_A": 0.78, "guest_to_neighbours_A": {"Si": [2.53, 2.6, 2.71, 2.72, 2.74, 2.75, 2.83, 2.92], "C": [2.8], "Ti": [2.95, 3.02, 3.2, 3.55]}, "guest_Voronoi_volume_A3": 15.7, "largest_move_of_the_host_A": 0.81, "guest_Bader_charge_e": 1.17, "guest_Hirshfeld_moment_muB": 0.0, "segregation_energy_eV": -1.72}}, {"form": "in place of Si, 3.0 Å from the plane (the tightest site)", "such_places_per_nm2": 1.7, "r²SCAN": {"site_without_the_guest": {"neighbours": "7 Si at a mean 2.67 Å and 4 Ti at a mean 2.69 Å", "Voronoi_volume_A3": 13.6}, "guest_off_that_site_A": 0.77, "guest_to_neighbours_A": {"Si": [2.51, 2.55, 2.59, 2.61, 2.7, 2.75, 2.75, 3.04], "Ti": [2.73, 2.79, 3.02, 3.07]}, "guest_Voronoi_volume_A3": 14.4, "largest_move_of_the_host_A": 0.49, "guest_Bader_charge_e": 1.13, "guest_Hirshfeld_moment_muB": 0.0, "segregation_energy_eV": -1.7}}, {"form": "in place of Si, 0.7 Å from the plane", "such_places_per_nm2": 1.7, "r²SCAN": {"site_without_the_guest": {"neighbours": "4 Si at a mean 2.54 Å, 3 Ti at a mean 2.62 Å and 3 C at a mean 3.47 Å", "Voronoi_volume_A3": 14.8}, "guest_off_that_site_A": 1.04, "guest_to_neighbours_A": {"C": [2.46], "Si": [2.49, 2.54, 2.57, 2.71, 2.77, 2.8, 2.82, 2.99, 3.02], "Ti": [2.88, 3.04, 3.24]}, "guest_Voronoi_volume_A3": 14.9, "largest_move_of_the_host_A": 0.6, "guest_Bader_charge_e": 1.2, "guest_Hirshfeld_moment_muB": 0.0, "segregation_energy_eV": -1.57}}, {"form": "in place of Si, 3.2 Å from the plane", "such_places_per_nm2": 1.7, "r²SCAN": {"site_without_the_guest": {"neighbours": "6 Si at a mean 2.68 Å and 5 Ti at a mean 2.76 Å", "Voronoi_volume_A3": 14.2}, "guest_off_that_site_A": 0.51, "guest_to_neighbours_A": {"Si": [2.48, 2.57, 2.66, 2.7, 2.76, 2.77, 2.9], "Ti": [2.73, 2.75, 2.92, 2.96, 3.22]}, "guest_Voronoi_volume_A3": 14.7, "largest_move_of_the_host_A": 0.35, "guest_Bader_charge_e": 1.1, "guest_Hirshfeld_moment_muB": 0.0, "segregation_energy_eV": -1.26}}, {"form": "in place of Si, 3.3 Å from the plane", "such_places_per_nm2": 1.7, "r²SCAN": {"site_without_the_guest": {"neighbours": "6 Si at a mean 2.73 Å and 5 Ti at a mean 2.70 Å", "Voronoi_volume_A3": 14.2}, "guest_to_neighbours_A": {"Si": [2.62, 2.63, 2.66, 2.75, 2.75, 2.87, 2.9, 3.0], "Ti": [2.71, 2.75, 2.8, 2.87, 2.95]}, "guest_Voronoi_volume_A3": 14.7, "largest_move_of_the_host_A": 0.27, "guest_Bader_charge_e": 1.07, "guest_Hirshfeld_moment_muB": 0.0, "segregation_energy_eV": -1.14}}], "lowest_form": {"segregation_energy_eV": {"r²SCAN": -2.12, "PBEsol": -2.06, "RPBE": -2.0}, "agreement": "The methods agree on the sign. In r²SCAN, PBEsol and RPBE the interface binds the guest. They span 0.12 eV, or 6% of the largest."}, "cohesion": {"method": "The cell is parted between its two materials by 13 Å of vacuum, with a dipole correction, and relaxed. The change in the work of separation is the guest's energy on the faces less that in its lowest form at the interface (Rice and Wang's measure), so a positive one strengthens it and a negative one embrittles it. This is ideal brittle parting, with no plasticity, and it matters only as far as the guest gathers there. r²SCAN relaxed 4 of the potential's forms on the faces. The two materials stay joined at the cell's second interface.", "lab_check": "This sort missed its lab check, of the sign of a guest's effect on adhesion. With the guest in the lowest form that counted on either face, r²SCAN (in some cases r²SCAN+rVV10) had the right sign in 12 of 13 cases where it lowers a measured adhesion, and in 6 of 11 where it raises one (3 of 11 before we found values on oxides' faces unsound, and stopped counting them). With the guest kept on the wire's face those were 9 of 13 and 9 of 11. Most of the measurements are loose, and a bare face can be far more reactive than a real one.", "doubts": ["Some of these results are doubtful; see the notes after them."], "with_the_guest_on_the_face_of_the_wire": {"form": "in place of Si, 0.4 Å beneath the outermost plane of the face of TiSi2, though open to the vacuum", "r²SCAN": {"site_without_the_guest": {"neighbours": "4 Si at a mean 2.60 Å and 3 Ti at a mean 2.66 Å"}, "guest_off_that_site_A": 0.76, "guest_to_neighbours_A": {"Si": [2.5, 2.63, 2.64, 2.66, 2.66, 2.68], "Ti": [2.81, 2.89, 3.21, 3.48]}, "largest_move_of_the_host_A": 0.71, "guest_Bader_charge_e": 1.16, "guest_Hirshfeld_moment_muB": 0.12, "change_in_work_function_eV": 0.03, "segregation_energy_eV": -1.67}, "PBEsol": {"guest_Hirshfeld_moment_muB": 0.0}, "RPBE": {"guest_Hirshfeld_moment_muB": 0.0}, "change_in_work_of_separation_eV_per_guest": {"r²SCAN": 0.46, "PBEsol": 0.37, "RPBE": 0.41}}, "with_the_guest_on_the_face_of_the_other_material": {"form": "1.7 Å beyond the outermost plane of the face of SiC, with one Si site left empty on the other face", "r²SCAN": {"site_without_the_guest": {"neighbours": "5 Si at a mean 2.66 Å and 2 Ti at a mean 2.60 Å"}, "guest_to_neighbours_A": {"C": [2.36], "Si": [2.46, 2.48, 2.5]}, "largest_move_of_the_host_A": 0.29, "guest_Bader_charge_e": 1.04, "guest_Hirshfeld_moment_muB": 0.92, "change_in_work_function_eV": -1.84}, "PBEsol": {"guest_Hirshfeld_moment_muB": 0.74}, "RPBE": {"guest_Hirshfeld_moment_muB": 0.86}}, "notes_on_the_results": {"doubts": ["In r²SCAN, PBEsol and RPBE, on the faces, the cell without the guest is magnetic, and the guest can change its moments."]}}, "structure": {"about": "The lowest form at the interface, relaxed in r²SCAN, in Å, from the guest outwards. The interface is normal to z.", "cell": [[7.115, 4.132, 0.0], [-7.158, 4.132, 0.0], [-0.29, -1.287, 25.18]], "atoms": "Ti 0.00 0.00 0.00; Si -0.28 1.21 -2.18; Si -0.59 -0.90 2.35; Si -0.37 -1.57 -2.02; Si -0.22 2.60 -0.17; Si 2.40 1.31 0.02; Si 2.24 -1.68 0.07; Ti -2.35 -1.54 0.41; Si -2.68 1.11 0.01; Ti 2.09 -0.23 -2.06; Si -0.17 -3.01 0.07; C -0.30 0.93 2.89; Si 1.45 1.46 2.30; Ti -2.66 -0.21 -2.15; Si -1.70 2.12 2.28; Si 2.42 -1.44 2.40; C 0.74 -2.04 3.05; Si 2.07 2.55 -2.10; C -2.34 -1.47 2.89; C 2.75 0.32 3.06; Si -2.68 2.49 -2.14; Si 0.84 0.39 -4.24; Si -3.67 -0.20 2.34; Si 0.38 -3.77 2.35; Ti -0.28 3.98 -2.19; Si -1.47 -0.94 -4.25; Ti 4.59 -0.32 -0.02; C -3.36 1.53 3.02; Ti -1.52 1.81 -4.28; Ti 0.86 -2.33 -4.22; Si -0.28 0.93 4.82; Ti -5.05 -0.20 0.03; Si 4.49 1.25 -2.03; Si 4.42 0.84 2.36; Si 0.75 -2.02 4.89; Si 0.88 3.18 -4.27; Si 3.27 -0.92 -4.24; Si -4.95 1.18 -2.14; Si -2.32 -1.43 4.82; C 1.07 -0.24 5.49; Ti 3.24 1.80 -4.24; Si 2.77 0.34 4.90; Si -3.91 0.40 -4.26; C -1.97 0.34 5.45; C 0.05 2.71 5.45; Si -3.34 1.53 4.88; C -0.96 -2.60 5.47; C -5.39 -0.85 2.89; Si 0.87 -0.96 -6.36; C 5.84 -0.28 2.99; Si -1.58 0.39 -6.37; Ti 0.81 1.79 -6.38; C 4.14 -0.83 5.50; Ti -1.52 -2.35 -6.38; Si 5.55 0.42 -4.25; C -4.01 -2.00 5.46; Si 3.19 0.40 -6.36; Si -5.37 -0.83 4.83; Si -1.52 3.21 -6.38; Si 1.09 -0.22 7.38; C -5.04 0.92 5.49; Si -3.90 -0.96 -6.37; Si 5.83 -0.25 4.87; Si -1.96 0.35 7.35; Ti -3.93 1.79 -6.37; Si 0.06 2.72 7.35; Si -0.94 -2.58 7.35; C -0.60 -0.81 7.98; C 1.42 1.57 7.97; Si 2.14 -3.19 7.37; C -1.65 2.13 7.96; C 2.45 -1.42 8.00; Ti -0.39 -0.33 -8.48; Si 4.15 -0.82 7.38; Si -3.99 -1.99 7.36; Si 2.01 1.03 -8.49; C -3.65 -0.23 8.00; C 0.43 -3.77 7.96; Si 1.94 -1.71 -8.48; Si -0.45 2.42 -8.54; Si -2.71 1.05 -8.49; Si -6.34 0.39 -6.36; Si -0.33 -3.08 -8.54; Si -2.78 -1.69 -8.48; C 4.49 0.97 7.98; Ti 4.37 -0.36 -8.50; Si -0.58 -0.79 9.86; Ti -5.15 -0.30 -8.49; Si 1.46 1.56 9.87; Si -1.61 2.16 9.84; Si 2.47 -1.37 9.90; C -0.28 1.02 10.47; Si 0.45 -3.74 9.82; Si -3.65 -0.22 9.90; Si -0.40 1.05 -10.63; Si -2.63 -3.16 9.87; C 0.75 -1.96 10.54; Si -0.47 -1.73 -10.60; C 2.80 0.39 10.39; C -2.24 -1.39 10.53; Ti 2.04 -0.37 -10.66; Si 1.88 2.37 -10.51; Ti -2.88 -0.32 -10.66; C -3.31 1.53 10.54; Si -2.83 2.30 -10.65; Ti -0.44 3.80 -10.78; Si 4.37 1.08 -10.51; C -5.34 -0.76 10.54; Si -5.15 1.13 -10.65; C 5.87 -0.24 10.46; Ti -1.90 0.31 12.27; Si 0.38 1.27 12.36; Si 0.49 -1.16 12.43; Si -1.96 -2.20 12.44; Ti 2.80 0.39 12.58; Ti 0.40 -3.68 12.37; Si 3.43 -2.08 12.45; Si 5.23 -0.47 12.33; Si -4.89 -1.27 12.43"}, "run_times": ["relaxations with the learned potential PET-MAD, which propose the guest's sites, 3 runs (96 to 119 atoms): 57 to 184 s each on 16 vCPUs (AMD EPYC).", "r²SCAN relaxation, 24 runs (96 to 119 atoms): 55 to 846 s each on 8 vCPUs (AMD EPYC, Intel Xeon).", "r²SCAN single point, with a search for lower electronic states, in the DFT code, 9 runs (96 to 119 atoms): 386 to 545 s each on 8 vCPUs (AMD EPYC, Intel Xeon).", "PBEsol stresses of the perfect crystal, for its lattice, in the DFT code (6 atoms): 76 s on 16 vCPUs (AMD EPYC).", "PBEsol single point, with a search for lower electronic states, in the DFT code, 4 runs (96 to 119 atoms): 188 to 290 s each on 8 vCPUs (AMD EPYC).", "RPBE stresses of the perfect crystal, for its lattice, in the DFT code (6 atoms): 59 s on 16 vCPUs (AMD EPYC).", "RPBE single point, with a search for lower electronic states, in the DFT code, 4 runs (96 to 119 atoms): 189 to 282 s each on 8 vCPUs (AMD EPYC, Intel Xeon).", "r²SCAN single point, with a search for lower electronic states, in the DFT code, 7 runs (119 atoms): 45 to 64 s each on one H200.", "PBEsol single point, with a search for lower electronic states, in the DFT code, 4 runs (119 atoms): 24 to 30 s each on one H200.", "RPBE single point, with a search for lower electronic states, in the DFT code, 4 runs (119 atoms): 30 to 48 s each on one H200."]}